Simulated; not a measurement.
{"formula": "Rb2LiAg3F12", "space_group": "R-3", "property": "refractive index and optical absorption", "method": {"name": "r²SCAN by independent particles, moved to HSE06's gap, without excitons, local fields, phonons or spin–orbit coupling", "program": "dft", "known_error": "In our tests on 54 crystals with direct gaps over 1.2 eV, it missed the refractive index measured below the gap by 3% on average, while Abbe numbers were about a quarter too high, and absorption near the edge was often only half the measured."}, "notes": ["If this gap lies between the filled and the empty d levels of Ag, excitations within that shell can absorb light far below it.", "The onsets share the error of HSE06's gap. In our one test on a compound with trivalent Cu, Ag or Au, the mixed-valent AgO, HSE06's gap was a few tenths of an eV narrower than the measured one, though it often overstates other metals' gaps between d levels.", "The remaining notes are on the crystal's structure and ground state.", "In our tests on oxides and fluorides of Cu or Ag that is beyond divalent, the gap in r²SCAN was typically 45 to 65% narrower than HSE06's, which may itself be too wide."], "values": {"refractive_index_at_long_wavelengths": 1.68, "electronic_permittivity": 2.82, "refractive_index_at_589_nm": 1.72, "refractive_index_at_589_nm_by_polarisation": {"across c": 1.67, "along c": 1.83}, "birefringence_at_long_wavelengths": 0.146, "birefringence_at_589_nm": 0.166, "abbe_number": 20, "onset_of_direct_absorption_at_1_per_μm_eV": 3.8, "onset_above_band_gap_eV": 0.13, "onset_of_direct_absorption_at_10_per_μm_eV": 4.24, "direct_absorption_at_589_nm_per_μm": 0, "efficiency_of_an_ideal_solar_cell_0.5_μm_thick_by_direct_absorption_percent": 0.3}, "structure": {"cell": {"a": 7.619, "c": 16.431}, "sites": [["Rb", "6c", 0, 0, 0.3691], ["Li", "3a", 0, 0, 0], ["Ag", "9d", 0.5, 0, 0.5], ["F", "18f", -0.0036, 0.2122, 0.9275], ["F", "18f", 0.068, 0.5956, 0.9]], "relaxed_in": "r²SCAN", "starting_structure": "a guess, made by putting other elements into another crystal's structure, and relaxing or resizing it with learned potentials"}, "ground_state": {"method": "r²SCAN", "program": "dft", "energy_above_hull_meV_per_atom": 0, "magnetic_order": "none"}, "notes_on_the_results": {"notes": ["Every transition is moved up by 1.63 eV, which makes the least direct gap 3.71 eV, as in HSE06. The band gap in HSE06 is 3.66 eV, and without phonons nothing is absorbed between the two.", "The transition across r²SCAN's least direct gap, at Γ, is forbidden or nearly so: its Kane energy 2|p|²/m is under 0.01 eV. The first transition at that point whose mean Kane energy is 1 eV or more lies 2.92 eV higher.", "The polarisations' onsets lie close together: their spread, from where one reaches 1 per μm to where all do, is 0.04 eV.", "Up to 11 eV, the mean ε₂, smoothed by 0.1 eV, has peaks of 1.3 at 4.3 eV, 2.5 at 5.2 eV and 8.6 at 6.4 eV.", "In hindsight, the test on AgO probably shows no error of HSE06's."]}, "run_times": {"this_property": ["HSE06 single point with band energies (18 atoms, 50 k-points, bands at 2 k-points): 29 s on 16 vCPUs (Intel Xeon).", "r²SCAN single point with independent-particle optics (18 atoms, 4×4×4 k-mesh, 139 bands, k·p interpolation between the k-points): 54 s on 4 vCPUs (Intel Xeon).", "r²SCAN single point with independent-particle optics (18 atoms, 4×4×4 k-mesh, 1 k-point for the optics, 27 empty bands): 24 s on 4 vCPUs (Intel Xeon).", "Together these used 13 vCPU-minutes."]}}